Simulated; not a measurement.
{"formula": "La4NbN5", "space_group": "I4", "property": "optical response and colour of a metal", "method": {"name": "r²SCAN", "program": "dft", "known_error": "In our tests on 21 metals, its reflectance near 633 nm missed the measured one by 4 percentage points in the median, but by 19 to 28 in copper, TiN and AuAl₂, and in an earlier test by 38 in VN."}, "notes": ["The spectrum is that of independent particles, without local fields or spin–orbit coupling. The free electrons' damping isn't calculated, but taken as 0.1 eV. The transitions between bands are smeared by 0.1 eV, and their lifetimes, which would smooth peaks and dips, are left out.", "A reflectance is a flat surface's at normal incidence, and the colour is that of its mirror reflection in daylight. They and ε are means over polarisations. The film is free-standing and has that mean ε, and the sunlight is AM1.5G. The sphere is far smaller than the wavelength, and a value for a range is a mean over photon energy. The dip is the lowest clear local minimum from 390 to 750 nm, and its place is only rough.", "r²SCAN misplaces the f levels of La, so the transitions from or to them are unreliable.", "The lowest plasmon is taken as the first energy at which ε₁ rises through zero with an ε₂ under 2, or under 5 if that zero is sharp. The strongest peak of energy loss can lie far higher. Over 8 eV ε₁ often grazes zero, so the plasmon can be many eV wide, and another zero could have counted. Its energy hasn't been tested against measurement."], "structure": {"cell": {"a": 7.963, "c": 5.322}, "sites": [["La", "8c", 0.1089, 0.3046, 0], ["Nb", "2a", 0, 0, 0.4411], ["N", "2a", 0, 0, 0.0857], ["N", "8c", 0.0879, 0.258, 0.4948]], "relaxed_in": "r²SCAN", "starting_structure": "a calculated one from the Alexandria database"}, "values": {"unscreened_plasma_energy_of_free_electrons_eV": 3.34, "least_unscreened_plasma_energy_over_polarisations_eV": 3.04, "polarisation_of_plasmon_and_onset": "along c", "lowest_plasmon_eV": 12.54, "interband_onset_eV": null, "reflectance_percent": {"450 nm": 24, "550 nm": 19, "633 nm": 12, "650 nm": 12}, "permittivity_at_633_nm": {"ε1": 3.2, "ε2": 2.0}, "dip_in_reflectance": {"wavelength_nm": 640, "reflectance_percent": 12}, "interband_ε2": {"0.5 eV": 33, "0.75 eV": 11, "1 eV": 7.2, "1.25 eV": 5.1, "1.5 eV": 4.1, "2 eV": 1.7, "3 eV": 4.0, "5 eV": 8.3}, "colour_CIELAB": {"L*": 49, "a*": -4, "b*": -11, "C*": 12}, "sunlight_absorbed_by_an_opaque_piece_percent": 65, "daylight_through_a_10_nm_film_percent": 76, "width_of_hyperbolic_range_eV": 0.0, "absorption_of_a_small_sphere_in_water_um2_per_um3": {"400 to 700 nm": 7.6, "700 to 1350 nm": 19}, "mean_interband_ε2_from_800_to_2500_nm": 9.4}, "ground_state": {"method": "r²SCAN", "program": "dft", "energy_above_hull_meV_per_atom": 38, "magnetic_order": "none"}, "notes_on_the_results": {"notes": ["The free electrons' plasma energy is 3.34 eV (3.0 across c and 3.9 along c). The plasmon is given for light polarised along c, where the crystal conducts best. That polarisation's ε₁ first rises through zero at 1.50 eV, but with an ε₂ of 2.2 that is too damped to count as a plasmon. With such a loss a zero counts only if its width is under a fifth of its energy, and this one's width is 0.44 eV. The lowest zero that is sharp, or has little loss, is the plasmon at 12.54 eV.", "Up to 8 eV, the mean ε₂ of the transitions between bands has local peaks of 38 at 0.4 eV and 8.5 at 4.9 eV. For light polarised along c, the ε₂ of the transitions between bands is already over 1 at 0.3 eV, the lowest energy that is looked at, so no onset is given. A clear window, in which it stays under 1 just above the plasmon, is looked for only where the plasmon lies under 5 eV.", "Between 0.5 and 5 eV, a small sphere of it in water absorbs with its most prominent peak at 1.29 eV, where its cross-section for each volume is 30 μm² per μm³ and ε is −2.9 + 2.6i for the polarisation that absorbs most. The sphere's plasmon needs ε₁ near −3.5 and a small ε₂."]}, "run_times": {"this_property": ["r²SCAN single point with independent-particle optics (10 atoms, 360 k-points, 147 bands, k·p interpolation between the k-points): 2.2 min on 4 vCPUs (AMD EPYC)."]}}